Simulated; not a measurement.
{"property": "capture of carriers at a defect's level", "host": "α-Al₂O₃", "formula": "Al2O3", "space_group": "R-3c", "defect": "C on a site of O next to Mg on a site of Al", "symbol": "C_O–Mg_Al", "level": "(-2/-3)", "method": "Every value is calculated by DFT, and not measured, in our plane-wave PAW DFT code. Each is under its method's name: the screened hybrid HSE06; DD-r²SCAN, which is r²SCAN with a share of 1/ε∞ = 0.322 of unscreened exact exchange; the middle-range hybrid HISS; or plain r²SCAN, whose gap is too narrow. The cell has 190 sites, on r²SCAN's lattice, with one mean-value k-point and smooth cutoffs centred on 510 eV (HSE06 and HISS) and 540 eV (DD-r²SCAN and r²SCAN). Each charge's start came from a search of many sites, shapes and spins in r²SCAN and HSE06, on an earlier build. HSE06 relaxed those starts. To find two states that a downhill path joins, one charge's structure is then given the other charge and relaxed. Each method relaxed both states at those spins, and followed each along the line through the minima, with closed shells kept unpolarised. Lower electronic states were searched for at both minima's structures, and not at the other points. The points take a looser SCF tolerance than the default, which moved a test's energy by under 0.2 meV. Where the carrier leaves its orbital on the defect, the difference of the two curves is extended as a straight line. Levels have Kumagai and Oba's correction (Phys. Rev. B 89, 195205), and count from that method's own band edges. The ions beyond the cell are added, as a second vibration that a point charge displaces, to the relaxation energies, Huang–Rhys factors, light, barriers and cross-sections. Cross-sections follow Alkauskas, Yan and Van de Walle (Phys. Rev. B 90, 075202), on each method's anharmonic curves. All take HSE06's electron–phonon coupling with the bands within 26 meV of the edge, uncorrected for the cell's charge, and a point charge's Sommerfeld factor at HSE06's harmonic mean mass. That analysis is by our own code. There is no spin–orbit coupling, dispersion term, vibrational entropy or narrowing of the gap by vibrations.", "lab_check": {"result": "This kind missed most of the marks that were set before it was compared with measurements. Only its levels passed. The figures are HSE06's, mostly for Si, Ge and GaN, and no gate oxide or silicon nitride was checked.", "levels": "Passed in HSE06 and DD-r²SCAN, and missed in the other two. 55 of 57 were found, and missed by 0.13 eV on average (10% of the gap), and by up to 0.67. DD-r²SCAN's missed by 0.13, HISS's by 0.18 and r²SCAN's by 0.28. Differences within a host missed by 0.14 eV, which is 90% of their mean size, though those over 0.2 eV had the right sign in 93% of pairs. The only three in oxides (Ga₂O₃ and ZnO) were all about 0.4 eV too shallow (34 to 71% of their depth). HSE06's gaps of GaN and AlN are 8% too narrow, and the other hybrids' 5 to 16% too wide. Oxides' gaps may be further off.", "relaxation_energies": "Missed. 20 were too large by 0.17 eV on average (53% of the measured mean), as an offset and not a factor, and the other hybrids' were larger still. In GaN about 0.07 eV of that comes from how the measured ones are defined. Changes within a host were good to 28%, and those over 0.1 eV had the right sign in 96% of pairs. Ten phonon energies were 37% too low, largely as they leave out the ions beyond the cell.", "light": "Missed. All 16 energies were too low, by 0.45 eV on average (17%; DD-r²SCAN's missed by 12% and HISS's by 11%) and by up to 1.3 in ZnO, though changes over 0.2 eV within a host all had the right sign. Ten widths in GaN were within 11% on average, but their order was unreliable.", "cross_sections": "Missed badly. 30 of 44 got a value. The 16 that release under three times their relaxation energy were off by a median factor of 10, and by up to 10⁵. The other 14 were off by a median factor of about 6,000, and by up to 10¹⁰ or more, nearly all too low, as were all 7 at attractive centres.", "barriers": "Missed. The cross-sections' own had a value for only 11, which missed by 0.02 eV on average, or as much as their size. Of the 16 classical barriers on the curves, 8 were under 0.1 eV, and the rest were 0.12 to 2.3 eV. So a high barrier or a small cross-section here doesn't show that the real capture is slow."}, "known_error": "A random sample, of 69 levels of 25 defects, was repeated in HSE06 in a cell about twice as large, at one k-point. In gaps over 2 eV the levels moved by 0.3% of the gap on average, the relaxation energies by 1.5% of their mean and the barriers by 5% of theirs. In narrower gaps those were 1.3%, 7% and 27%, the last mostly in a few cases. Cross-sections typically moved under twofold, but at worst by over 10⁵ (in Ge). By the later, fuller set of those repeats, about one in nine distances between the minima, and one in seven Huang–Rhys factors, moved by 10% or more. Searching 26 crossings in all coordinates changed their barriers by about 20% of their mean, and lowered 5 by over 0.1 eV. In a small cell, VASP's HSE06 repeated 172 sums of the two relaxation energies to 0.3% of their mean in the wider gaps, and to 0.5% in the narrower. In one more it ended in another electronic state, and was 55% higher. A barrier that rests on an extended curve is rough. Searching 61 defects again, with three times the random moves, found a lower state at 7 of their 183 stable charges (4%).", "definitions": "Q is the mass-weighted distance along the straight line from the higher charge's minimum (x = 0) to the lower's (x = 1). A charge's relaxation energy is its energy at the other's structure above its own minimum. Its phonon energy is from the cell's curvature along Q about that minimum, and its Huang–Rhys factor counts the phonons in its relaxation. A barrier on the curves is the least classical energy at which the two states meet, with the carrier at its band's edge. Tunnelling or a crossing off the line can make a real activation energy far lower, and a repulsive centre's field adds to it. Marcus's is (released − λ)²/4λ, for the mean relaxation energy λ, where the two are within twofold. A capture is inverted if it releases more than the final charge's relaxation energy. Light's energies are vertical ones, between the level and that band's edge. They're given where they lie in the gap and both charges keep the carrier on the defect, and don't show that it glows. A width is at half height, for a Gaussian. It takes one vibration along the line for all those in the cell, and so is narrower than they would give wherever soft and stiff ones both take part. A cross-section is for direct capture by many phonons alone, into one final structure, and is the coefficient over √(3kT/m), with the density-of-states mass. It leaves out capture through excited or hydrogen-like states, other vibrations, Auger capture and light, so a real one can be far larger. The carrier is taken to be in its band, though many oxides trap holes by themselves. A host's atom between the sites, with an empty site beside it, has sometimes just swung aside by about 1 Å, with its bonds whole. A small v is a vacancy.", "notes_with_values_in_HSE06_unless_they_name_another_method": ["Some of these results are doubtful; see the notes after them."], "band_gap_eV": {"HSE06": 8.11, "DD-r²SCAN": 10.15, "HISS": 9.45, "r²SCAN": 7.15}, "level_above_valence_band_eV": {"HSE06": 6.64, "DD-r²SCAN": 7.92, "HISS": 7.45, "r²SCAN": 5.94}, "distance_between_the_minima_u½Å": {"HSE06": 1.16, "DD-r²SCAN": 1.17, "HISS": 1.17, "r²SCAN": 1.15}, "longest_move_of_an_atom_Å": {"HSE06": 0.09, "DD-r²SCAN": 0.1, "HISS": 0.1, "r²SCAN": 0.09}, "part_of_each_relaxation_energy_from_ions_beyond_the_cell_eV": 0.39, "states": [{"charge": -2, "net_spin_μB": 1, "structure_in_HSE06": "One C lies on a 4-fold site of O, with 3 Al at 1.85 to 1.93 Å and 1 Mg at 2.12 Å. One Mg lies on a 6-fold site of Al, with 5 O at 1.96 to 2.16 Å and 1 C at 2.12 Å. Those two atoms are 2.12 Å apart.", "relaxation_energy_eV": {"HSE06": 1.26, "DD-r²SCAN": 1.31, "HISS": 1.32, "r²SCAN": 1.24}, "phonon_energy_meV": {"HSE06": 73, "DD-r²SCAN": 75, "HISS": 75, "r²SCAN": 73}, "Huang_Rhys_factor": {"HSE06": 15.0, "DD-r²SCAN": 16.0, "HISS": 16.0, "r²SCAN": 15.0}}, {"charge": -3, "net_spin_μB": 0, "structure_in_HSE06": "One C lies on a 4-fold site of O, with 3 Al at 1.80 to 1.86 Å and 1 Mg at 2.04 Å. One Mg lies on a 6-fold site of Al, with 5 O at 1.97 to 2.19 Å and 1 C at 2.04 Å. Those two atoms are 2.04 Å apart.", "relaxation_energy_eV": {"HSE06": 1.23, "DD-r²SCAN": 1.29, "HISS": 1.29, "r²SCAN": 1.21}, "phonon_energy_meV": {"HSE06": 73, "DD-r²SCAN": 74, "HISS": 74, "r²SCAN": 73}, "Huang_Rhys_factor": {"HSE06": 15.0, "DD-r²SCAN": 16.0, "HISS": 16.0, "r²SCAN": 15.0}}], "electron_capture": {"reaction": "C_O–Mg_Al(-2) + e⁻ → C_O–Mg_Al(-3)", "centre": "repulsive", "energy_released_eV": {"HSE06": 1.47, "DD-r²SCAN": 2.23, "HISS": 1.99, "r²SCAN": 1.21}, "barrier_on_the_curves_eV": {"HSE06": 0.01, "r²SCAN": 0.0}, "Marcus's_barrier_eV": {"HSE06": 0.01, "DD-r²SCAN": 0.17, "HISS": 0.09, "r²SCAN": 0.0}, "emitted_light_eV": {"HSE06": 0.24, "DD-r²SCAN": 0.95, "HISS": 0.7}, "absorbed_light_that_frees_the_carrier_eV": {"HSE06": 2.73, "DD-r²SCAN": 3.55, "HISS": 3.31, "r²SCAN": 2.45}, "direct_multiphonon_cross_section_at_300_K_cm²": {"HSE06": 7.6e-21, "DD-r²SCAN": 4.9e-22, "HISS": 1.8e-21, "r²SCAN": 8.9e-21}, "its_range_among_the_hybrids_in_decades": 1.2, "in_HSE06": {"coupling_eV_per_u½Å": 0.0054, "coupling_taken_at": "C_O–Mg_Al(-3)", "Sommerfeld_factor_at_300_K": 0.00023, "coefficient_at_300_K_cm³_per_s": 1.4e-13, "cross_section_cm²": {"150 K": 6e-22, "450 K": 2.4e-20}, "its_activation_energy_near_300_K_eV": 0.08}}, "hole_capture": {"reaction": "C_O–Mg_Al(-3) + h⁺ → C_O–Mg_Al(-2)", "centre": "attractive", "energy_released_eV": {"HSE06": 6.64, "DD-r²SCAN": 7.92, "HISS": 7.45, "r²SCAN": 5.94}, "barrier_on_the_curves_eV": {"HSE06": "over 2.5", "DD-r²SCAN": "over 2.5", "HISS": "over 2.5", "r²SCAN": "over 2.5"}, "Marcus's_barrier_eV": {"HSE06": "over 2.5", "DD-r²SCAN": "over 2.5", "HISS": "over 2.5", "r²SCAN": "over 2.5"}, "emitted_light_eV": {"HSE06": 5.39, "DD-r²SCAN": 6.6, "HISS": 6.14, "r²SCAN": 4.7}, "its_width_at_0_K_eV": {"HSE06": 0.77, "DD-r²SCAN": 0.79, "HISS": 0.79, "r²SCAN": 0.76}, "absorbed_light_that_frees_the_carrier_eV": {"HSE06": 7.87, "DD-r²SCAN": 9.2, "HISS": 8.75}, "doubts_on_the_cross_section": "In HSE06 the capture releases over three times its relaxation energy, where one vibration gives far too little, and other routes usually take over. An attractive centre often captures much faster through its hydrogen-like states.", "direct_multiphonon_cross_section_at_300_K_cm²": {"HSE06": "under 1e-24", "DD-r²SCAN": "under 1e-24", "HISS": "under 1e-24", "r²SCAN": "under 1e-24"}, "in_HSE06": {"coupling_eV_per_u½Å": 0.0041, "coupling_taken_at": "C_O–Mg_Al(-2)", "Sommerfeld_factor_at_300_K": 46.0}}, "agreement_between_methods": {"the_level_lies": {"in the gap's upper half": "HSE06, DD-r²SCAN, HISS and r²SCAN"}, "the_lower_barrier_on_the_curves_is": {"the electron's": "HSE06, DD-r²SCAN, HISS and r²SCAN"}, "the_electron's_capture_is": {"inverted": "HSE06, DD-r²SCAN and HISS", "not inverted": "r²SCAN"}, "the_hole's_capture_is": {"inverted": "HSE06, DD-r²SCAN, HISS and r²SCAN"}, "range_of_λ_among_the_hybrids_as_percent_of_its_mean": 5}, "atoms_in_HSE06": {"orbital_that_takes_the_carrier": "By Löwdin's projections at x = 0.5 and one k-point, which can make like atoms differ, it has 72% on C1 (mostly p), and 0% on the half of the atoms that is furthest from the defect.", "bonds_and_near_distances_that_change_most_Å_from_-2_to_-3": ["Al2–O9 1.983 → 2.072", "Al1–O8 1.951 → 2.036", "O6–Al1 2.043 → 2.126", "C1–Mg1 2.116 → 2.040", "O7–Al2 2.020 → 2.092", "Al3–C1 1.929 → 1.860"], "columns": "atom | place at x = 0, in Å from the defect's middle | move to x = 1, in Å | moments at x = 0 and 1, in μB | Bader charges likewise", "nearest_atoms": ["C1 | 0.77 -0.02 0.72 | -0.04 0.00 -0.02 | 0.60 0.00 | -2.31 -2.96", "Mg1 | -0.77 0.02 -0.72 | 0.05 -0.02 0.00 | 0.06 0.00 | 1.73 1.72", "Al1 | 1.66 -1.46 1.48 | -0.04 0.05 -0.07 | 0.05 0.00 | 2.53 2.51", "Al2 | 1.62 1.34 -0.23 | -0.03 -0.03 0.08 | 0.05 0.00 | 2.54 2.52", "Al3 | -0.75 -0.11 1.91 | 0.05 0.00 -0.02 | 0.04 0.00 | 2.55 2.54", "O1 | -2.54 0.09 -1.57 | 0.01 0.00 0.00 | 0.00 0.00 | -1.72 -1.72", "O2 | 0.23 1.45 -1.63 | -0.01 0.02 -0.01 | 0.01 0.00 | -1.73 -1.73", "O3 | 0.00 -1.63 -1.55 | -0.03 -0.04 -0.05 | 0.03 0.00 | -1.72 -1.74", "O4 | -1.63 1.28 0.71 | -0.02 0.01 0.01 | 0.00 0.00 | -1.73 -1.73", "O5 | -1.57 -1.40 0.70 | -0.04 -0.02 0.00 | 0.01 0.00 | -1.73 -1.73", "O6 | 2.40 -0.18 2.88 | 0.05 -0.01 0.05 | 0.03 0.00 | -1.73 -1.74", "O7 | 2.40 0.07 -1.60 | 0.02 0.01 -0.02 | 0.01 0.00 | -1.73 -1.74", "O8 | 2.35 -2.71 2.81 | 0.00 0.00 -0.01 | 0.00 0.00 | -1.73 -1.73", "O9 | 2.39 2.62 -1.53 | 0.01 0.00 0.00 | 0.00 0.00 | -1.73 -1.73"]}, "curves_in_HSE06": {"columns": "x | Q in u½Å | the cell's energy in eV above its own minimum, of C_O–Mg_Al(-2) | of C_O–Mg_Al(-3). Brackets mark a point that the curve leaves out, as one charge's electrons are changing their state there or before it, and a dash one that wasn't obtained.", "points": ["-1.74 | -2.01 | 2.599 | (5.616)", "-1.28 | -1.48 | 1.400 | 4.073", "-0.84 | -0.97 | 0.600 | 2.738", "-0.40 | -0.47 | 0.140 | 1.629", "0.00 | 0.00 | 0.000 | 0.835", "0.25 | 0.29 | 0.054 | 0.472", "0.50 | 0.58 | 0.215 | 0.210", "0.75 | 0.87 | 0.484 | 0.053", "1.00 | 1.16 | 0.861 | 0.000", "1.41 | 1.63 | 1.705 | 0.141", "1.84 | 2.13 | 2.906 | 0.602", "2.28 | 2.64 | 4.451 | 1.401", "2.74 | 3.17 | 6.412 | 2.602"]}, "host_crystal": {"primitive_cell_Å": ["-4.7596 0.0000 0.0000", "2.3798 -4.1219 0.0000", "-2.3798 1.3740 4.3321"], "supercell_matrix": [[-2, -3, -1], [0, 2, -1], [3, 0, -1]], "nearest_image_Å": 12.7, "means_over_directions_in_r²SCAN": {"optical_permittivity": 3.1, "static_permittivity": 10.1, "mean_longitudinal_optical_phonon_meV": 108}, "masses_of_one_band_and_valley_in_HSE06": {"electron": {"density_of_states": 0.38, "harmonic_mean": 0.38}, "hole": {"density_of_states": 2.1, "harmonic_mean": 0.9}}}, "notes_on_the_results": {"notes_with_values_in_HSE06_unless_they_name_another_method": ["This C_O–Mg_Al(-3) lies 1.64 eV above the lowest that was found at that charge, which is no longer the defect as it's named. The level between the two charges' lowest states is at 5.01 eV from the valence band's edge.", "In the search for starts this pair at -2 and -3 lay above its separated parts at every Fermi level, so there it isn't bound, and would last only while they can't move."]}, "run_times": ["HSE06 relaxation and search for lower electronic states in our DFT code, 4 runs (190 atoms): 18 to 32 s each on one H100.", "HSE06 in our DFT code: both charges' relaxations, the points of both curves, and the searches for lower electronic states (190 atoms): 160 s on one H100.", "HSE06 relaxation of the perfect supercell, and band edges in the primitive cell, in our DFT code (190 atoms): 22 s on one H200.", "HSE06 electron–phonon couplings with the band edges in our DFT code (190 atoms): 113 s on one H100.", "DD-r²SCAN in our DFT code: both charges' relaxations, the points of both curves, and the searches for lower electronic states (190 atoms): 249 s on one H100.", "DD-r²SCAN relaxation of the perfect supercell, and band edges in the primitive cell, in our DFT code (190 atoms): 14 s on one H200.", "HISS in our DFT code: both charges' relaxations, the points of both curves, and the searches for lower electronic states (190 atoms): 255 s on one H100.", "HISS relaxation of the perfect supercell, and band edges in the primitive cell, in our DFT code (190 atoms): 28 s on one H200.", "r²SCAN in our DFT code: both charges' relaxations, the points of both curves, and the searches for lower electronic states (190 atoms): 646 s on 32 vCPUs (AMD EPYC 9755).", "r²SCAN relaxation of the perfect supercell, and band edges in the primitive cell, in our DFT code (190 atoms): 12 s on 32 vCPUs (AMD EPYC)."]}